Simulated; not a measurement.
{"formula": "Ba3Co3(TeO6)(PO4)2", "space_group": "P321", "property": "lattice thermal conductivity", "of": {"temperature_K": 600}, "method": {"name": "the phonons' Boltzmann equation with three-phonon, four-phonon and isotope scattering but none by spins, and wave-like tunnelling between branches, on forces from r²SCAN+U", "program": "The DFT code, phono3py 4.13 and FourPhonon 1.3, with our own scripts for the force constants", "known_error": "In our tests near 300 K, some in PBEsol, crystals that were too anharmonic for this method or had imaginary modes came out at 0.3 to 4 times the measured value."}, "notes": ["The crystal is taken as perfectly ordered, and any mixing of its elements on one kind of site, as in a solid solution, would usually lower the conductivity, and greatly if their masses differ widely.", "An element's sites are numbered in the order in which the structure lists them.", "Wavevectors q are in the reciprocal axes of the conventional cell.", "The values leave out spin–orbit coupling.", "The remaining notes are on the crystal's structure and ground state.", "In our tests on oxides, the gap in r²SCAN with a U missed measured ones by 0.5 eV on average, and was about as often too wide as too narrow.", "r²SCAN+U can choose the wrong magnetic order, or give one to a crystal that really has none."], "caution": "Some of these results are doubtful; see the notes after them.", "structure": {"cell": {"a": 8.497, "c": 5.322}, "sites": [["Ba", "3e", 0.4363, 0, 0], ["Co", "3f", 0.7636, 0, 0.5], ["P", "2d", "1/3", "2/3", 0.5384], ["Te", "1a", 0, 0, 0], ["O", "2d", "1/3", "2/3", 0.2512], ["O", "6g", 0.0938, 0.2146, 0.2088], ["O", "6g", 0.1899, 0.7093, 0.6485]], "relaxed_in": "r²SCAN+U (U = 2.3 eV on Co)", "starting_structure": "a calculated one from the Alexandria database"}, "values": {"conductivity_W_per_m_K": null}, "ground_state": {"method": "r²SCAN+U", "program": "dft", "energy_above_hull_meV_per_atom": 1, "magnetic_order": "antiferromagnetic"}, "notes_on_the_results": {"notes": ["The conductivity isn't settled, since at 600 K the calculated widths of its phonons are on average 10.4% of their frequencies, and we trust this perturbation theory only up to 8%. Without four-phonon scattering, whose calculated rates are unsure once they are so high, the mean width would be 6.2%. The fitted force constants give no imaginary phonon.", "The solution itself came to 0.97 W/(m K), as a mean over directions. That and the figures below may be far off, and count as no values. In our tests, crystals that were too anharmonic mostly came out at 0.4 to 0.9 times their measured conductivities, but CuI at 4 times. The force constants were fitted to the forces in 32 randomly displaced supercells, with Born charges found by perturbation theory with PBEsol+U, on the crystal as relaxed in that, with a U of 3.32 eV on Co.", "By direction, the solution came to 0.86 W/(m K) in the plane of a and b, and 1.19 along c.", "The forces are those of the antiferromagnetic state that was calculated, at 0 K. Its spins or orbitals then have less symmetry than the crystal, so the fit averages the force constants over their domains, and misses the harmonic forces by 0.3%. Heat that the spins carry is left out, and so is their scattering of phonons. That scattering would lower the lattice's part, above all where the spins are disordered. In our test at 300 K, MnF₂, MnO and MnTe, and NiO and Fe₂O₃ with a U, came out at 0.7 to 1.4 times their measured conductivities, but Cr₂O₃ at 3.4 times.", "The heat capacity is 2.59 MJ/(m³ K). In displacements as large as classical thermal motion's, the cubic forces are 20% of the harmonic ones. The strongest bonds set that figure, which says little of a loosely held atom. Over all the modes, most of which carry little heat, the phonons' widths are on average 10.4% of their frequencies, and would be 6.2% without four-phonon scattering. Four-phonon collisions make 27% of the scattering of those that carry the heat.", "Half of the heat is carried by phonons below 39 cm⁻¹, and nine tenths below 236, in a spectrum that reaches 1100 and whose widest gap runs from 716 to 947. Half is carried by free paths of over 11 nm, in modes that hold 0.36% of the heat capacity. Half is carried by phonons that are faster than 2.2 km/s, and half by those that live longer than 3.5 ps. These medians follow whichever modes still carry the heat, so more scattering can raise them.", "By frequency, in steps of 100 cm⁻¹ from zero, the shares of the heat are 78, 7, 7, 2, 1 and 2%, with 4% above 600. By branch, counted from the lowest at each wavevector, the first 6 carry 27, 33, 12, 2, 1 and 1%, and the other 63 together 24%.", "These are the 8 modes with the largest shares of the heat on this mesh of 225 wavevectors, each with its number of equivalent wavevectors, its frequency, speed and lifetime, and their joint share: branch 2 at q = (1/5, 0, 0), ×6, 25 cm⁻¹, 2.7 km/s, 10 ps, 10.4%; branch 1 at q = (1/5, 0, 0), ×6, 21 cm⁻¹, 2.2 km/s, 10 ps, 7.2%; branch 3 at q = (1/5, 0, 0), ×6, 39 cm⁻¹, 3.6 km/s, 3.6 ps, 6.6%; branch 2 at q = (1/5, 0, 1/9), ×6, 26 cm⁻¹, 2.3 km/s, 8.4 ps, 4.8%; branch 1 at q = (0, 1/5, 1/9), ×6, 26 cm⁻¹, 2.2 km/s, 8.0 ps, 4.3%; branch 2 at q = (0, 1/5, 1/9), ×6, 30 cm⁻¹, 2.5 km/s, 6.2 ps, 4.3%; branch 1 at q = (0, 0, 1/9), ×2, 18 cm⁻¹, 2.8 km/s, 14 ps, 4.0%; branch 2 at q = (0, 0, 1/9), ×2, 21 cm⁻¹, 2.7 km/s, 15 ps, 3.8%. The modes nearest Γ also stand for the longer waves that the mesh misses, so their shares, and those of the lowest frequencies, depend on the mesh. The four-phonon rates are sampled at random, so the lifetime and share of a mode that is scattered mostly that way can be far off.", "It would be 25% higher without four-phonon scattering, the same with one isotope of each element, and the same by relaxation times. Tunnelling between modes gives 52% of it, or 0.50 W/(m K), which is left out of the shares of the heat above. Our own correction for the longest sound waves, which phono3py's mesh samples poorly, gives 10% of the conductivity. In grains of 100 nm, whose walls scatter every phonon, it is 0.91 W/(m K), or 94% as much. That includes 0.50 W/(m K) of tunnelling, which was calculated again with the walls' scattering added to the modes' widths. Of the heat in those grains, tunnelling aside, half is carried below 39 cm⁻¹ and nine tenths below 279, and the lowest three branches carry 68%. With tunnelling, the conductivity within such a grain is 0.81 W/(m K) along a, 0.81 along b and 1.12 along c. Tunnelling isn't calculated again for the mean values without four-phonon scattering and with one isotope of each element, but is held at 0.50 W/(m K).", "By the fitted force constants, the lowest optical mode at Γ is 64 cm⁻¹, with 57% of its kinetic energy on O (38% on O2 and 19% on O3), 27% on Ba and 15% on Te; and the lowest mode of the waves that double the cell, at L, is 41 cm⁻¹, moving the atoms mostly perpendicular to c, with 51% of its kinetic energy on Ba, 24% on Te and 20% on O (17% on O2). A mode can be low because its atoms are heavy, so these shares needn't show which atom is held most loosely.", "At 600 K its phonons are strongly damped. Heat then also shifts their frequencies, which is left out, and can change the value by a third or more.", "A separate calculation of its harmonic spectrum, by frozen waves, found no imaginary mode at its own wavevectors."]}, "run_times": {"this_property": ["Drawing of randomly displaced supercells: 4 s on 4 vCPUs (Intel Xeon).", "r²SCAN+U single point, 36 runs (spin-polarised): from 36 s (138 atoms, 2 k-points) to 4.3 min (230 atoms, 4 k-points) on 16 vCPUs (AMD EPYC), summing to 67 min.", "PBEsol+U single point, 3 runs (46 atoms, spin-polarised): from 13 s (16 k-points) to 46 s (72 k-points) on 16 vCPUs (AMD EPYC), summing to 76 s.", "PBEsol+U search for the lowest filling of the orbitals (46 atoms, 9 k-points, spin-polarised, light settings): 67 s on 16 vCPUs (AMD EPYC).", "PBEsol+U relaxation (46 atoms, 16 k-points, spin-polarised, 6 steps): 32 s on 16 vCPUs (AMD EPYC).", "PBEsol+U single point with band energies, 2 runs (46 atoms, 72 k-points, spin-polarised): 70 s (bands at 21 k-points) and 1.7 min (bands at 59 k-points) on 16 vCPUs (AMD EPYC).", "PBEsol+U DFPT permittivity and Born charges with their ground state (46 atoms, 30 k-points, further k-points of its own for the field's response, spin-polarised): 2.6 min on 16 vCPUs (AMD EPYC).", "phono3py and FourPhonon, phonon Boltzmann transport with three-phonon scattering and randomly sampled four-phonon processes, after a fit of force constants to given forces (23 atoms, 225 three-phonon q-points): 3.5 min on 16 vCPUs (AMD EPYC).", "Together these used 21 vCPU-hours."]}}